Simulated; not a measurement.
{"formula": "LiTlZnSe2", "space_group": "C2/m", "property": "effective masses", "method": {"name": "r²SCAN without spin–orbit coupling or phonons, as the bare bands' conductivity masses, averaged over each edge's carriers at 300 K", "program": "The DFT code and BoltzTraP2 26.3.1", "known_error": "In our tests against HSE06 with spin–orbit coupling, r²SCAN's mean masses were 8% off for the electrons of 12 semiconductors and 13% off for the holes of nine, which were mostly too light."}, "notes": ["A carrier's mass is the harmonic mean over directions.", "The distance to the next band is the least at one k-point, among the states within 0.1 eV of the edge.", "Spin–orbit coupling on its heavy atoms can change the masses markedly.", "Coordinates of k are in the reciprocal axes of the conventional cell.", "The remaining notes are on the crystal's structure and ground state.", "The gap in r²SCAN is typically 20 to 30% too narrow, by our tests.", "With spin–orbit coupling a gap in r²SCAN is usually too narrow, so it needn't be nearer the real one than the gap without."], "structure": {"cell": {"a": 13.571, "b": 4.16, "c": 10.59, "beta": 126.17}, "sites": [["Li", "4i", 0.1434, 0, 0.4246], ["Tl", "4i", 0.3296, 0, 0.8732], ["Zn", "4i", 0.4534, 0, 0.3195], ["Se", "4i", 0.0751, 0, 0.828], ["Se", "4i", 0.3331, 0, 0.4259]], "relaxed_in": "r²SCAN", "starting_structure": "a calculated one from the Alexandria database"}, "values": {"electron_mass_mₑ": 0.33, "electron_masses_by_direction_mₑ": {"along b": 0.28, "at 3° from the normal to the bc plane": 0.3, "at 3° from c": 0.49}, "electron_density_of_states_mass_mₑ": 0.55, "effective_density_of_conduction_states_at_300_K_per_cm3": 1e+19, "conduction_bottom_at": "near k = (0.96, 0, −0.79)", "distance_to_the_next_conduction_band_eV": 0.26, "hole_mass_mₑ": 0.7, "hole_masses_by_direction_mₑ": {"at 5° from the normal to the ab plane": 0.35, "along b": 0.99, "at 5° from a": 2.5}, "hole_density_of_states_mass_mₑ": 1.0, "effective_density_of_valence_states_at_300_K_per_cm3": 2.5e+19, "valence_top_at": "zone-boundary point k = (1, 0, 0)", "distance_to_the_next_valence_band_eV": 0.31}, "ground_state": {"method": "r²SCAN", "program": "dft", "energy_above_hull_meV_per_atom": 24, "magnetic_order": "none"}, "run_times": {"this_property": ["r²SCAN single point with band energies, 2 runs (10 atoms, 48 k-points): 5 s (bands at 1 k-point) and 12 s (bands at 58 k-points) on 4 vCPUs (AMD EPYC).", "r²SCAN single point with band energies, 5 runs (10 atoms, 48 k-points): from 8 s (bands at 157 k-points) to 22 s (bands at 283 k-points) on 16 vCPUs (Intel Xeon), summing to 72 s.", "BoltzTraP2, band interpolation and Boltzmann transport (10 atoms, 5 bands, 710 irreducible k-points): 35 s on 4 vCPUs (AMD EPYC).", "Together these used 23 vCPU-minutes."]}}